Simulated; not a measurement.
{"formula": "Fe2CoNiN", "space_group": "P4/mmm", "property": "plasma frequency and Fermi velocity", "method": {"name": "r²SCAN", "program": "The DFT code and BoltzTraP2 26.3.1", "known_error": "In our tests on 28 metals, its plasma frequencies missed the measured ones by 13% in the median and were mostly too high, most of all in the magnets Fe and FeSn, at 1.7 and 2.6 times the measured."}, "notes": ["BoltzTraP2 interpolated the bands from 855 irreducible k-points. The sums over the Fermi surface are at 300 K, without spin–orbit coupling. The plasma frequency is Drude's, unscreened. All electrons are taken to have one mean free path λ, which isn't calculated. Correlations that make electrons heavier are left out.", "These are the figures of the magnetic order that is given, and can change much with that order.", "The remaining notes are on the crystal's structure and ground state.", "r²SCAN can give a metal moments that are too large, or that the real one lacks, and can choose the wrong order."], "values": {"plasma_frequency_eV": 3.75, "rms_fermi_velocity_1e5_m_per_s": 3.28, "resistivity_times_mean_free_path_1e-16_ohm_m2": 12.6, "lowest_plasma_frequency_eV": 3.74, "highest_plasma_frequency_eV": 3.76, "resistivity_times_mean_free_path_along_best_axis_1e-16_ohm_m2": 12.6, "resistivity_times_mean_free_path_along_worst_axis_1e-16_ohm_m2": 12.6, "spin_polarisation_of_current_percent": -9}, "structure": {"cell": {"a": 3.804, "c": 3.652}, "sites": [["Fe", "2e", 0, 0.5, 0.5], ["Co", "1a", 0, 0, 0], ["Ni", "1c", 0.5, 0.5, 0], ["N", "1d", 0.5, 0.5, 0.5]], "relaxed_in": "r²SCAN", "starting_structure": "a calculated one from the Alexandria database"}, "ground_state": {"method": "r²SCAN", "program": "dft", "energy_above_hull_meV_per_atom": 103, "magnetic_order": "ferromagnetic"}, "notes_on_the_results": {"notes": ["The plasma frequency is 3.76 eV in the ab plane and 3.74 along c, with a root mean square of 3.75.", "The mean plasma frequency is 2.53 eV for the majority spin and 2.77 eV for the minority spin, which add in squares. In these sums the two spins have 0.12 and 0.41 states per eV and atom, with root-mean-square velocities of 4.67 and 2.76 × 10⁵ m/s. With one relaxation time, the current's spin polarisation is 9%, in favour of the minority spin."]}, "run_times": {"this_property": ["r²SCAN single point with band energies (5 atoms, 1,620 k-points, bands at 135 k-points, spin-polarised): 17 s on 4 vCPUs (AMD EPYC).", "r²SCAN single point with band energies, 5 runs (5 atoms, 1,620 k-points, spin-polarised): from 9 s (bands at 343 k-points) to 11 s (bands at 427 k-points) on 16 vCPUs (AMD EPYC), summing to 51 s.", "BoltzTraP2, band interpolation and Boltzmann transport, 3 runs (5 atoms): from 8 s (9 bands, 135 irreducible k-points) to 15 s (10 bands, 855 irreducible k-points) on 4 vCPUs (AMD EPYC), summing to 31 s.", "Together these used 17 vCPU-minutes."]}}